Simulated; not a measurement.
{"material": "amorphous Y₀.₉Al₀.₁O₁.₅ on GaAs", "family": "amorphous oxides melted in DFT on cubic channels", "design": {"channel": "GaAs", "host": "Y", "guest": "Al", "share": 0.1, "nitrogen": 0}, "what": "one periodic stack of amorphous Y₀.₉Al₀.₁O₁.₅ and GaAs(001), with two interfaces", "formula": "Al5Ga48Y45As40O87", "method": "A stack is periodic, with two abrupt interfaces on GaAs(001), and has no native oxide, interlayer, hydrogen or fixed charge. Both of the channel's faces end in Ga. The insulator has just enough extra anions to take the electrons of the faces' cut bonds. The insulator was first melted and quenched between the faces by the learned potential PET-MAD. It was melted again by Langevin dynamics in r²SCAN (420 eV, Γ point, steps of 3 fs, every mass set to 25 u), for 3.6 ps at 4500 K, and cooled over 8.1 ps. The channel was held as the potential had left it, and its outer three planes were freed below 1100 K. Then r²SCAN relaxed it for up to about eight steps at one k-point, with the channel's inner planes held, and lined up the two sides by the potentials at their atoms. The insulator's edges are medians over 6 cells of the glass alone, which PET-MAD quenched and r²SCAN relaxed. They are from PBE0 with 1/ε∞ of exact exchange, in one snapshot of PET-MAD's zero-point and 300 K vibrations. The channel's edges are HSE06's at r²SCAN's lattice, with the valence edge raised as spin–orbit coupling raises r²SCAN's. The code is our DFT code, but for the channel's lattice and spin–orbit shift and the glass's ε∞, which are VASP's.", "check_against_measurements": {"summary": "This method failed its check, on eight pairs whose measured values were already known, all by internal photoemission in one group. The insulator's conduction edge over the channel's valence edge was 0.46 eV off about its mean miss (root mean square), where 0.35 was asked. The same stacks gave about 0.6 without the DFT melt, and one value for every pair would give 0.22. The edge lay 0.4 eV too low on silicon, on average, with ZrO₂'s 0.9 eV too low, and 0.4 eV too high on Ge and GaAs. Barriers for holes weren't scored. The channel's gap, which the barrier for electrons subtracts, is unchecked, as are the density, the permittivity and the bonds.", "properties": {}}, "caveats": ["The channel's faces keep much of the shape that the potential gave them. In trials, about three quarters of silicon's bonds to the insulator outlasted the DFT melt, and a third of Ge's and GaAs's. A silica-rich glass may melt only in part, as half or more of a silica layer's bonds outlasted it too.", "A stack has a gap if r²SCAN gives it over 0.3 eV at its one k-point. The others are averaged in, and the mean is unsound if they are the majority.", "By our own rule, a cell is partly crystallised if its cations' strongest Bragg peak is over half a perfect crystal's. Glassy ones have 0.15 to 0.4 of it, and some lie between.", "The hybrid's gaps of these glasses can miss those of real films by about 2 eV either way. Silica's is 9.9 eV against a measured 8.9 (Afanas'ev and Stesmans, 2000)."], "this_stack": {"electron_barrier_ev": 1.99, "hole_barrier_ev": 2.622, "r2scan_gap_at_one_k_point_ev": 1.666}, "mean_of_all_stacks": {"electron_barrier_ev": 1.904, "hole_barrier_ev": 2.707, "percent_with_a_gap": 100.0}, "partly_crystallised": false, "strongest_bragg_peak_of_the_cations": 0.312, "mean_atom_of_the_channel_faces": {"bonds_to_insulator_anions": 2.0, "bonds_to_insulator_cations": 0.0, "bonds_along_the_face": 0.0, "share_with_under_four_bonds": 0.0}, "largest_force_left_ev_angstrom": 0.085, "without_the_dft_melt": {"electron_barrier_ev": 1.992, "hole_barrier_ev": 2.62}, "share_of_face_bonds_that_outlasted_the_dft_melt": 0.48, "share_of_insulator_bonds_that_outlasted_it": 0.18, "oxygen_oxygen_bonds": 0, "structure_from_learned_potential": {"lattice_angstrom": [[11.336, 0.0, 0.0], [0.0, 11.336, 0.0], [0.0, 0.0, 31.62]], "sites_fractional": [["Ga", 0.0436, 0.0314, 0.4618], ["Ga", 0.2315, 0.2517, 0.4577], ["Ga", 0.0373, 0.5118, 0.4399], ["Ga", 0.2593, 0.7432, 0.4425], ["Ga", 0.5478, 0.0195, 0.4615], ["Ga", 0.747, 0.2367, 0.4462], ["Ga", 0.5338, 0.5133, 0.4622], ["Ga", 0.7318, 0.761, 0.4449], ["As", 0.1392, 0.3685, 0.3997], ["As", 0.3802, 0.1258, 0.4172], ["As", 0.1298, 0.8861, 0.4068], ["As", 0.3939, 0.6191, 0.4039], ["As", 0.6234, 0.3769, 0.4069], ["As", 0.8876, 0.1162, 0.4078], ["As", 0.6169, 0.8878, 0.4017], ["As", 0.8758, 0.6276, 0.4054], ["Ga", 0.9987, 0.2472, 0.3593], ["Ga", 0.2586, 0.0063, 0.3619], ["Ga", 0.0034, 0.7575, 0.3596], ["Ga", 0.2601, 0.5059, 0.3581], ["Ga", 0.4953, 0.2497, 0.3627], ["Ga", 0.7563, 0.0032, 0.3594], ["Ga", 0.4983, 0.7513, 0.3578], ["Ga", 0.7482, 0.4977, 0.3595], ["As", 0.125, 0.125, 0.3137], ["As", 0.375, 0.375, 0.3137], ["As", 0.125, 0.625, 0.3137], ["As", 0.375, 0.875, 0.3137], ["As", 0.625, 0.125, 0.3137], ["As", 0.875, 0.375, 0.3137], ["As", 0.625, 0.625, 0.3137], ["As", 0.875, 0.875, 0.3137], ["Ga", 0.0, 0.0, 0.2689], ["Ga", 0.25, 0.25, 0.2689], ["Ga", 0.0, 0.5, 0.2689], ["Ga", 0.25, 0.75, 0.2689], ["Ga", 0.5, 0.0, 0.2689], ["Ga", 0.75, 0.25, 0.2689], ["Ga", 0.5, 0.5, 0.2689], ["Ga", 0.75, 0.75, 0.2689], ["As", 0.125, 0.375, 0.2241], ["As", 0.375, 0.125, 0.2241], ["As", 0.125, 0.875, 0.2241], ["As", 0.375, 0.625, 0.2241], ["As", 0.625, 0.375, 0.2241], ["As", 0.875, 0.125, 0.2241], ["As", 0.625, 0.875, 0.2241], ["As", 0.875, 0.625, 0.2241], ["Ga", 0.0, 0.25, 0.1793], ["Ga", 0.25, 0.0, 0.1793], ["Ga", 0.0, 0.75, 0.1793], ["Ga", 0.25, 0.5, 0.1793], ["Ga", 0.5, 0.25, 0.1793], ["Ga", 0.75, 0.0, 0.1793], ["Ga", 0.5, 0.75, 0.1793], ["Ga", 0.75, 0.5, 0.1793], ["As", 0.125, 0.125, 0.1344], ["As", 0.375, 0.375, 0.1344], ["As", 0.125, 0.625, 0.1344], ["As", 0.375, 0.875, 0.1344], ["As", 0.625, 0.125, 0.1344], ["As", 0.875, 0.375, 0.1344], ["As", 0.625, 0.625, 0.1344], ["As", 0.875, 0.875, 0.1344], ["Ga", 0.0032, 0.0016, 0.0905], ["Ga", 0.2444, 0.2551, 0.0893], ["Ga", 0.9949, 0.5039, 0.0875], ["Ga", 0.2505, 0.7497, 0.0875], ["Ga", 0.4965, 0.0042, 0.0906], ["Ga", 0.7472, 0.2531, 0.0889], ["Ga", 0.4938, 0.504, 0.0881], ["Ga", 0.7537, 0.745, 0.0888], ["As", 0.1197, 0.3803, 0.041], ["As", 0.3703, 0.1312, 0.0458], ["As", 0.1335, 0.8884, 0.0437], ["As", 0.3644, 0.6194, 0.0386], ["As", 0.6197, 0.3803, 0.0416], ["As", 0.8812, 0.1302, 0.0458], ["As", 0.6251, 0.879, 0.0489], ["As", 0.8714, 0.6195, 0.0387], ["Ga", 0.0133, 0.2388, 0.997], ["Ga", 0.2409, 0.03, 0.9952], ["Ga", 0.9874, 0.7793, 0.0051], ["Ga", 0.2449, 0.4782, 0.9879], ["Ga", 0.4666, 0.277, 0.0005], ["Ga", 0.7718, 0.9843, 0.0067], ["Ga", 0.5153, 0.7416, 0.0053], ["Ga", 0.7138, 0.5159, 0.9902], ["Y", 0.9, 0.6296, 0.691], ["Y", 0.1374, 0.6973, 0.8089], ["Al", 0.7752, 0.3124, 0.6711], ["O", 0.1499, 0.6315, 0.7449], ["Y", 0.5011, 0.3031, 0.6456], ["O", 0.3328, 0.5197, 0.5793], ["O", 0.701, 0.2883, 0.6215], ["O", 0.2164, 0.364, 0.771], ["O", 0.8815, 0.5734, 0.7589], ["O", 0.467, 0.5495, 0.8823], ["O", 0.8282, 0.4278, 0.8441], ["O", 0.3109, 0.0686, 0.5591], ["Y", 0.8456, 0.8596, 0.7491], ["Y", 0.0467, 0.1335, 0.9069], ["Y", 0.7133, 0.519, 0.6135], ["Al", 0.4274, 0.0045, 0.6843], ["Y", 0.7994, 0.2418, 0.813], ["O", 0.873, 0.6764, 0.5337], ["O", 0.1426, 0.6308, 0.46], ["O", 0.938, 0.2706, 0.9444], ["Y", 0.3136, 0.5354, 0.7388], ["O", 0.7011, 0.2409, 0.8767], ["Y", 0.7306, 0.8466, 0.6479], ["O", 0.8678, 0.1556, 0.5532], ["Y", 0.5771, 0.6961, 0.9105], ["O", 0.4295, 0.3615, 0.7184], ["O", 0.991, 0.8005, 0.7075], ["O", 0.5626, 0.6003, 0.5718], ["Y", 0.1634, 0.771, 0.6771], ["O", 0.5, 0.6137, 0.7476], ["O", 0.1287, 0.8533, 0.6143], ["O", 0.7382, 0.7481, 0.7068], ["Y", 0.8447, 0.6216, 0.8238], ["O", 0.273, 0.3413, 0.5034], ["Y", 0.3396, 0.2127, 0.9158], ["Y", 0.4791, 0.998, 0.5799], ["O", 0.4636, 0.804, 0.8679], ["O", 0.5412, 0.8133, 0.6545], ["O", 0.0966, 0.1764, 0.4822], ["O", 0.4494, 0.2955, 0.866], ["O", 0.3283, 0.0145, 0.9459], ["O", 0.0029, 0.4761, 0.4958], ["O", 0.0548, 0.7741, 0.9522], ["Y", 0.4841, 0.7424, 0.5183], ["O", 0.9585, 0.7979, 0.809], ["O", 0.2089, 0.0861, 0.8726], ["O", 0.2034, 0.8858, 0.817], ["O", 0.4846, 0.3278, 0.5732], ["O", 0.1163, 0.7041, 0.5437], ["Y", 0.7918, 0.5209, 0.5059], ["O", 0.7114, 0.44, 0.9387], ["O", 0.8995, 0.2238, 0.6666], ["O", 0.6505, 0.2749, 0.7027], ["O", 0.1273, 0.0958, 0.7674], ["Y", 0.5547, 0.8025, 0.7286], ["Y", 0.6223, 0.4216, 0.862], ["O", 0.8145, 0.3219, 0.4889], ["O", 0.1297, 0.1383, 0.9725], ["O", 0.1228, 0.3783, 0.5716], ["O", 0.6617, 0.1297, 0.4821], ["O", 0.1967, 0.3325, 0.8823], ["O", 0.5207, 0.1974, 0.953], ["O", 0.6904, 0.8591, 0.895], ["O", 0.8371, 0.9125, 0.5907], ["O", 0.3138, 0.5894, 0.8101], ["Y", 0.0328, 0.445, 0.7588], ["O", 0.7867, 0.4645, 0.6797], ["O", 0.4736, 0.0481, 0.8768], ["O", 0.8107, 0.6783, 0.6285], ["O", 0.2993, 0.3082, 0.6391], ["Y", 0.6821, 0.269, 0.547], ["Y", 0.442, 0.6597, 0.6257], ["Y", 0.8217, 0.1018, 0.6194], ["Y", 0.9949, 0.7522, 0.4901], ["O", 0.5988, 0.4307, 0.5112], ["O", 0.3259, 0.8888, 0.7011], ["Y", 0.2918, 0.262, 0.5684], ["Y", 0.7737, 0.9835, 0.5284], ["Y", 0.9807, 0.3011, 0.529], ["O", 0.401, 0.8137, 0.5763], ["O", 0.0493, 0.6259, 0.6427], ["O", 0.4806, 0.8184, 0.9559], ["O", 0.166, 0.5342, 0.9389], ["Y", 0.9497, 0.1277, 0.7249], ["O", 0.9143, 0.2876, 0.7581], ["O", 0.9688, 0.9738, 0.8856], ["O", 0.6384, 0.6496, 0.4754], ["O", 0.4124, 0.5558, 0.5024], ["O", 0.3467, 0.3581, 0.9693], ["O", 0.8094, 0.4233, 0.5633], ["O", 0.2032, 0.708, 0.8816], ["Y", 0.2154, 0.8823, 0.553], ["O", 0.6173, 0.1143, 0.8086], ["O", 0.4645, 0.0886, 0.6399], ["Y", 0.6021, 0.9222, 0.8321], ["Y", 0.3091, 0.9777, 0.7661], ["O", 0.6878, 0.808, 0.7878], ["Y", 0.2986, 0.8983, 0.8811], ["O", 0.6264, 0.6464, 0.9775], ["Al", 0.0932, 0.6627, 0.9179], ["O", 0.0615, 0.5186, 0.8282], ["O", 0.6558, 0.0771, 0.5762], ["Y", 0.5321, 0.1817, 0.7478], ["O", 0.3575, 0.1162, 0.716], ["Al", 0.4958, 0.1659, 0.8401], ["Y", 0.8775, 0.8317, 0.914], ["O", 0.9925, 0.2264, 0.8481], ["Y", 0.9717, 0.7435, 0.5923], ["O", 0.7167, 0.056, 0.9591], ["Y", 0.2044, 0.5302, 0.5232], ["O", 0.3152, 0.8028, 0.4926], ["O", 0.6289, 0.3612, 0.7906], ["O", 0.8641, 0.87, 0.9824], ["O", 0.5628, 0.9265, 0.5112], ["O", 0.4518, 0.855, 0.7872], ["Y", 0.2008, 0.2284, 0.8188], ["O", 0.3825, 0.1447, 0.8006], ["O", 0.8745, 0.0392, 0.7801], ["Y", 0.2859, 0.5102, 0.8737], ["O", 0.5516, 0.4974, 0.6542], ["Y", 0.1794, 0.4792, 0.6332], ["Y", 0.7287, 0.2455, 0.941], ["Y", 0.6167, 0.4629, 0.7274], ["Al", 0.4756, 0.4783, 0.5491], ["Y", 0.9882, 0.4129, 0.8795], ["O", 0.049, 0.9335, 0.5089], ["O", 0.9495, 0.6416, 0.8935], ["O", 0.2963, 0.6154, 0.6693], ["Y", 0.2563, 0.2741, 0.7077], ["O", 0.6626, 0.6169, 0.8485], ["O", 0.5494, 0.9976, 0.7203], ["O", 0.8244, 0.9936, 0.6832], ["Y", 0.5414, 0.9947, 0.9389], ["Y", 0.0278, 0.9809, 0.819], ["O", 0.1223, 0.4122, 0.6953], ["O", 0.8244, 0.8588, 0.477], ["Y", 0.4858, 0.6697, 0.8162]]}, "structure_after_r2scan_melt": {"lattice_angstrom": [[11.336, 0.0, 0.0], [0.0, 11.336, 0.0], [0.0, 0.0, 31.62]], "sites_fractional": [["Ga", 0.0267, 0.0202, 0.451], ["Ga", 0.2369, 0.2204, 0.4509], ["Ga", 0.0171, 0.5451, 0.4549], ["Ga", 0.2641, 0.7197, 0.4489], ["Ga", 0.5336, 0.0356, 0.4622], ["Ga", 0.7613, 0.2297, 0.4556], ["Ga", 0.516, 0.524, 0.4476], ["Ga", 0.7217, 0.7505, 0.4463], ["As", 0.1275, 0.3852, 0.4103], ["As", 0.3865, 0.1252, 0.4092], ["As", 0.1457, 0.8772, 0.4072], ["As", 0.3875, 0.6209, 0.399], ["As", 0.6389, 0.3751, 0.4094], ["As", 0.8819, 0.1202, 0.4047], ["As", 0.6193, 0.896, 0.4066], ["As", 0.876, 0.644, 0.4056], ["Ga", 0.002, 0.2572, 0.3615], ["Ga", 0.2601, 0.0075, 0.3608], ["Ga", 0.0089, 0.7627, 0.3599], ["Ga", 0.2459, 0.4952, 0.3586], ["Ga", 0.5059, 0.2558, 0.3615], ["Ga", 0.7515, 0.0034, 0.3593], ["Ga", 0.5037, 0.7645, 0.359], ["Ga", 0.7537, 0.5054, 0.3619], ["As", 0.125, 0.125, 0.3137], ["As", 0.375, 0.375, 0.3137], ["As", 0.125, 0.625, 0.3137], ["As", 0.375, 0.875, 0.3137], ["As", 0.625, 0.125, 0.3137], ["As", 0.875, 0.375, 0.3137], ["As", 0.625, 0.625, 0.3137], ["As", 0.875, 0.875, 0.3137], ["Ga", 0.0, 0.0, 0.2689], ["Ga", 0.25, 0.25, 0.2689], ["Ga", 0.0, 0.5, 0.2689], ["Ga", 0.25, 0.75, 0.2689], ["Ga", 0.5, 0.0, 0.2689], ["Ga", 0.75, 0.25, 0.2689], ["Ga", 0.5, 0.5, 0.2689], ["Ga", 0.75, 0.75, 0.2689], ["As", 0.125, 0.375, 0.2241], ["As", 0.375, 0.125, 0.2241], ["As", 0.125, 0.875, 0.2241], ["As", 0.375, 0.625, 0.2241], ["As", 0.625, 0.375, 0.2241], ["As", 0.875, 0.125, 0.2241], ["As", 0.625, 0.875, 0.2241], ["As", 0.875, 0.625, 0.2241], ["Ga", 0.0, 0.25, 0.1793], ["Ga", 0.25, 0.0, 0.1793], ["Ga", 0.0, 0.75, 0.1793], ["Ga", 0.25, 0.5, 0.1793], ["Ga", 0.5, 0.25, 0.1793], ["Ga", 0.75, 0.0, 0.1793], ["Ga", 0.5, 0.75, 0.1793], ["Ga", 0.75, 0.5, 0.1793], ["As", 0.125, 0.125, 0.1344], ["As", 0.375, 0.375, 0.1344], ["As", 0.125, 0.625, 0.1344], ["As", 0.375, 0.875, 0.1344], ["As", 0.625, 0.125, 0.1344], ["As", 0.875, 0.375, 0.1344], ["As", 0.625, 0.625, 0.1344], ["As", 0.875, 0.875, 0.1344], ["Ga", 0.0035, 0.9949, 0.0901], ["Ga", 0.2518, 0.2464, 0.0879], ["Ga", 0.9944, 0.5016, 0.0864], ["Ga", 0.2493, 0.745, 0.0888], ["Ga", 0.4994, 0.0022, 0.0891], ["Ga", 0.7446, 0.2532, 0.087], ["Ga", 0.4971, 0.499, 0.0886], ["Ga", 0.7544, 0.7417, 0.0913], ["As", 0.1317, 0.3762, 0.0433], ["As", 0.3621, 0.109, 0.0406], ["As", 0.1147, 0.8664, 0.0405], ["As", 0.3739, 0.6224, 0.0409], ["As", 0.6061, 0.3585, 0.0385], ["As", 0.8797, 0.1239, 0.0453], ["As", 0.6289, 0.8702, 0.0506], ["As", 0.8498, 0.6065, 0.0407], ["Ga", 0.0232, 0.2335, 0.0005], ["Ga", 0.2138, 0.0131, 0.9933], ["Ga", 0.947, 0.7588, 0.0019], ["Ga", 0.267, 0.4755, 0.9934], ["Ga", 0.4507, 0.247, 0.9898], ["Ga", 0.764, 0.9788, 0.0056], ["Ga", 0.5243, 0.7409, 0.0039], ["Ga", 0.6943, 0.4976, 0.9876], ["Y", 0.0326, 0.5626, 0.7158], ["Y", 0.0567, 0.3547, 0.8181], ["Al", 0.8219, 0.5007, 0.6671], ["O", 0.1691, 0.2861, 0.758], ["Y", 0.5578, 0.4775, 0.5949], ["O", 0.3757, 0.5431, 0.5947], ["O", 0.8778, 0.0962, 0.5789], ["O", 0.6913, 0.0433, 0.8188], ["O", 0.1933, 0.6711, 0.7108], ["O", 0.4577, 0.5142, 0.7505], ["O", 0.9407, 0.3111, 0.9589], ["O", 0.2424, 0.9729, 0.5167], ["Y", 0.818, 0.7987, 0.7223], ["Y", 0.175, 0.7529, 0.94], ["Y", 0.6788, 0.75, 0.6122], ["Al", 0.0286, 0.0748, 0.5884], ["Y", 0.4083, 0.2998, 0.8885], ["O", 0.0914, 0.1633, 0.4692], ["O", 0.137, 0.6423, 0.478], ["O", 0.9912, 0.706, 0.948], ["Y", 0.0684, 0.2219, 0.6955], ["O", 0.1076, 0.1202, 0.9713], ["Y", 0.7723, 0.2587, 0.5708], ["O", 0.8822, 0.2519, 0.8042], ["Y", 0.8481, 0.615, 0.7976], ["O", 0.6955, 0.5544, 0.6359], ["O", 0.9767, 0.4732, 0.7721], ["O", 0.9263, 0.3567, 0.5817], ["Y", 0.2618, 0.1232, 0.778], ["O", 0.4385, 0.7057, 0.6918], ["O", 0.1479, 0.6637, 0.5834], ["O", 0.4659, 0.0232, 0.6615], ["Y", 0.106, 0.0698, 0.8956], ["O", 0.315, 0.2196, 0.5033], ["Y", 0.5389, 0.9844, 0.926], ["Y", 0.5332, 0.0272, 0.5952], ["O", 0.6037, 0.666, 0.856], ["O", 0.033, 0.9223, 0.575], ["O", 0.5272, 0.9769, 0.516], ["O", 0.927, 0.0016, 0.8702], ["O", 0.674, 0.0666, 0.9698], ["O", 0.6685, 0.4122, 0.5401], ["O", 0.4815, 0.8186, 0.9552], ["Y", 0.515, 0.7833, 0.5245], ["O", 0.4237, 0.4935, 0.8801], ["O", 0.4246, 0.2157, 0.7429], ["O", 0.8878, 0.7503, 0.8432], ["O", 0.2539, 0.2381, 0.667], ["O", 0.9431, 0.4904, 0.502], ["Y", 0.7672, 0.5858, 0.5244], ["O", 0.7115, 0.4156, 0.9376], ["O", 0.7172, 0.9779, 0.7126], ["O", 0.1872, 0.5478, 0.951], ["O", 0.4714, 0.8661, 0.7694], ["Y", 0.5986, 0.5728, 0.7028], ["Y", 0.5365, 0.5145, 0.8171], ["O", 0.9763, 0.9176, 0.4923], ["O", 0.2371, 0.9464, 0.9406], ["O", 0.8092, 0.5732, 0.7183], ["O", 0.6165, 0.1751, 0.4765], ["O", 0.6032, 0.623, 0.9722], ["O", 0.4822, 0.1797, 0.9355], ["O", 0.7059, 0.7395, 0.7741], ["O", 0.1983, 0.8511, 0.6525], ["O", 0.355, 0.641, 0.817], ["Y", 0.5439, 0.1838, 0.8001], ["O", 0.8529, 0.7344, 0.5737], ["O", 0.9304, 0.4478, 0.8646], ["O", 0.9369, 0.8768, 0.6718], ["O", 0.2007, 0.4768, 0.6596], ["Y", 0.4961, 0.3087, 0.5099], ["Y", 0.267, 0.0415, 0.6527], ["Y", 0.8413, 0.9125, 0.5443], ["Y", 0.1345, 0.8321, 0.523], ["O", 0.6092, 0.6415, 0.5599], ["O", 0.8881, 0.1745, 0.7083], ["Y", 0.052, 0.4762, 0.6123], ["Y", 0.1048, 0.8646, 0.7184], ["Y", 0.0241, 0.3089, 0.5214], ["O", 0.3283, 0.7365, 0.5039], ["O", 0.5039, 0.84, 0.5897], ["O", 0.3084, 0.7005, 0.8943], ["O", 0.1769, 0.4793, 0.8574], ["Y", 0.8147, 0.0836, 0.763], ["O", 0.4639, 0.9034, 0.8681], ["O", 0.9419, 0.6074, 0.6484], ["O", 0.6255, 0.6289, 0.4694], ["O", 0.4236, 0.4768, 0.494], ["O", 0.358, 0.3631, 0.9658], ["O", 0.8452, 0.2431, 0.5047], ["O", 0.7018, 0.9199, 0.8915], ["Y", 0.0132, 0.7748, 0.6197], ["O", 0.721, 0.4661, 0.7999], ["O", 0.1779, 0.0188, 0.8329], ["Y", 0.0253, 0.8659, 0.8153], ["Y", 0.3461, 0.7106, 0.7551], ["O", 0.6656, 0.7523, 0.6811], ["Y", 0.7702, 0.3494, 0.8556], ["O", 0.9474, 0.9487, 0.76], ["Al", 0.2957, 0.5724, 0.8613], ["O", 0.5681, 0.3294, 0.8441], ["O", 0.6758, 0.1714, 0.6284], ["Y", 0.5895, 0.2369, 0.6854], ["O", 0.672, 0.2228, 0.7494], ["Al", 0.7756, 0.0447, 0.8685], ["Y", 0.3347, 0.3731, 0.7162], ["O", 0.7583, 0.1819, 0.8923], ["Y", 0.8313, 0.0437, 0.6533], ["O", 0.1087, 0.2603, 0.8829], ["Y", 0.2716, 0.5602, 0.5366], ["O", 0.3329, 0.1057, 0.5888], ["O", 0.117, 0.1612, 0.5566], ["O", 0.8578, 0.874, 0.976], ["O", 0.7226, 0.9377, 0.6049], ["O", 0.4648, 0.3845, 0.6642], ["Y", 0.5431, 0.8852, 0.7043], ["O", 0.9786, 0.7199, 0.7555], ["O", 0.4795, 0.3028, 0.5758], ["Y", 0.5031, 0.6623, 0.912], ["O", 0.7049, 0.3929, 0.6895], ["Y", 0.2901, 0.6674, 0.6471], ["Y", 0.7596, 0.2388, 0.9574], ["Y", 0.8165, 0.3597, 0.7449], ["Al", 0.2581, 0.1087, 0.5397], ["Y", 0.0584, 0.4263, 0.9142], ["O", 0.1749, 0.4087, 0.5609], ["O", 0.2027, 0.8295, 0.7814], ["O", 0.956, 0.3996, 0.68], ["Y", 0.316, 0.3343, 0.6122], ["O", 0.3755, 0.1868, 0.8343], ["O", 0.0488, 0.0972, 0.6426], ["O", 0.1888, 0.0456, 0.7195], ["Y", 0.8891, 0.8221, 0.9042], ["Y", 0.2901, 0.8555, 0.8483], ["O", 0.1017, 0.8344, 0.883], ["O", 0.7305, 0.7967, 0.5028], ["Y", 0.6098, 0.8436, 0.8238]]}, "structure_after_r2scan": {"lattice_angstrom": [[11.336, 0.0, 0.0], [0.0, 11.336, 0.0], [0.0, 0.0, 31.62]], "sites_fractional": [["Ga", 0.0271, 0.0259, 0.4511], ["Ga", 0.2402, 0.224, 0.4515], ["Ga", 0.0213, 0.5482, 0.4549], ["Ga", 0.2619, 0.7241, 0.449], ["Ga", 0.5327, 0.0398, 0.4631], ["Ga", 0.7605, 0.2355, 0.4553], ["Ga", 0.5158, 0.5303, 0.4483], ["Ga", 0.7244, 0.7529, 0.4467], ["As", 0.1302, 0.3868, 0.4111], ["As", 0.3846, 0.1224, 0.4083], ["As", 0.1433, 0.8802, 0.4082], ["As", 0.3839, 0.6247, 0.3991], ["As", 0.6381, 0.3794, 0.4095], ["As", 0.879, 0.1216, 0.4049], ["As", 0.6172, 0.8948, 0.4064], ["As", 0.8791, 0.6423, 0.4065], ["Ga", 0.0037, 0.2569, 0.3623], ["Ga", 0.2585, 0.0021, 0.36], ["Ga", 0.0086, 0.7611, 0.361], ["Ga", 0.2483, 0.4971, 0.3591], ["Ga", 0.5061, 0.2553, 0.3623], ["Ga", 0.7528, 0.0031, 0.3589], ["Ga", 0.5047, 0.7607, 0.3583], ["Ga", 0.756, 0.5052, 0.3613], ["As", 0.125, 0.125, 0.3137], ["As", 0.375, 0.375, 0.3137], ["As", 0.125, 0.625, 0.3137], ["As", 0.375, 0.875, 0.3137], ["As", 0.625, 0.125, 0.3137], ["As", 0.875, 0.375, 0.3137], ["As", 0.625, 0.625, 0.3137], ["As", 0.875, 0.875, 0.3137], ["Ga", 0.0, 0.0, 0.2689], ["Ga", 0.25, 0.25, 0.2689], ["Ga", 0.0, 0.5, 0.2689], ["Ga", 0.25, 0.75, 0.2689], ["Ga", 0.5, 0.0, 0.2689], ["Ga", 0.75, 0.25, 0.2689], ["Ga", 0.5, 0.5, 0.2689], ["Ga", 0.75, 0.75, 0.2689], ["As", 0.125, 0.375, 0.2241], ["As", 0.375, 0.125, 0.2241], ["As", 0.125, 0.875, 0.2241], ["As", 0.375, 0.625, 0.2241], ["As", 0.625, 0.375, 0.2241], ["As", 0.875, 0.125, 0.2241], ["As", 0.625, 0.875, 0.2241], ["As", 0.875, 0.625, 0.2241], ["Ga", 0.0, 0.25, 0.1793], ["Ga", 0.25, 0.0, 0.1793], ["Ga", 0.0, 0.75, 0.1793], ["Ga", 0.25, 0.5, 0.1793], ["Ga", 0.5, 0.25, 0.1793], ["Ga", 0.75, 0.0, 0.1793], ["Ga", 0.5, 0.75, 0.1793], ["Ga", 0.75, 0.5, 0.1793], ["As", 0.125, 0.125, 0.1344], ["As", 0.375, 0.375, 0.1344], ["As", 0.125, 0.625, 0.1344], ["As", 0.375, 0.875, 0.1344], ["As", 0.625, 0.125, 0.1344], ["As", 0.875, 0.375, 0.1344], ["As", 0.625, 0.625, 0.1344], ["As", 0.875, 0.875, 0.1344], ["Ga", 0.003, 0.9961, 0.0887], ["Ga", 0.2513, 0.2463, 0.0878], ["Ga", 0.9973, 0.5, 0.0864], ["Ga", 0.2481, 0.7483, 0.0864], ["Ga", 0.496, 0.0014, 0.0881], ["Ga", 0.7473, 0.2515, 0.0873], ["Ga", 0.4979, 0.4986, 0.0866], ["Ga", 0.7553, 0.74, 0.0907], ["As", 0.1324, 0.3759, 0.043], ["As", 0.3588, 0.1107, 0.0378], ["As", 0.1105, 0.8617, 0.0382], ["As", 0.3732, 0.6223, 0.0396], ["As", 0.6069, 0.3604, 0.0359], ["As", 0.8804, 0.1266, 0.045], ["As", 0.6316, 0.8709, 0.0503], ["As", 0.8468, 0.6014, 0.0397], ["Ga", 0.0199, 0.2392, 0.9995], ["Ga", 0.2055, 0.0115, 0.9899], ["Ga", 0.9395, 0.7533, 0.9992], ["Ga", 0.2651, 0.4771, 0.9917], ["Ga", 0.4509, 0.2516, 0.989], ["Ga", 0.7644, 0.9802, 0.0055], ["Ga", 0.524, 0.7434, 0.0035], ["Ga", 0.6863, 0.503, 0.9823], ["Y", 0.0365, 0.575, 0.7161], ["Y", 0.0558, 0.361, 0.8173], ["Al", 0.8258, 0.5094, 0.6667], ["O", 0.1638, 0.287, 0.7603], ["Y", 0.5644, 0.4859, 0.5962], ["O", 0.3798, 0.5462, 0.5964], ["O", 0.8825, 0.1013, 0.5781], ["O", 0.691, 0.0446, 0.8183], ["O", 0.1937, 0.6919, 0.7118], ["O", 0.454, 0.5231, 0.7494], ["O", 0.9346, 0.3165, 0.9583], ["O", 0.2521, 0.9816, 0.5177], ["Y", 0.8208, 0.8093, 0.7238], ["Y", 0.161, 0.75, 0.9381], ["Y", 0.684, 0.7586, 0.6127], ["Al", 0.0323, 0.0802, 0.5883], ["Y", 0.418, 0.3091, 0.8883], ["O", 0.0965, 0.1662, 0.4698], ["O", 0.1416, 0.6425, 0.4784], ["O", 0.9756, 0.6969, 0.9453], ["Y", 0.068, 0.2224, 0.697], ["O", 0.105, 0.1283, 0.9694], ["Y", 0.7767, 0.2657, 0.5703], ["O", 0.879, 0.2608, 0.8036], ["Y", 0.8494, 0.6138, 0.8005], ["O", 0.7079, 0.5654, 0.6349], ["O", 0.9774, 0.4779, 0.7709], ["O", 0.9332, 0.3612, 0.5819], ["Y", 0.2581, 0.1268, 0.7806], ["O", 0.442, 0.7212, 0.6923], ["O", 0.159, 0.6757, 0.5845], ["O", 0.4699, 0.0373, 0.6635], ["Y", 0.0937, 0.0854, 0.8955], ["O", 0.3225, 0.2274, 0.5043], ["Y", 0.541, 0.9901, 0.926], ["Y", 0.5377, 0.0322, 0.5955], ["O", 0.6114, 0.6652, 0.8541], ["O", 0.0375, 0.9264, 0.5755], ["O", 0.5317, 0.9843, 0.5176], ["O", 0.9242, 0.0047, 0.8707], ["O", 0.6768, 0.0665, 0.969], ["O", 0.6784, 0.4208, 0.5418], ["O", 0.4816, 0.8333, 0.9576], ["Y", 0.5189, 0.7909, 0.5253], ["O", 0.421, 0.5027, 0.8774], ["O", 0.4168, 0.2195, 0.7457], ["O", 0.851, 0.7803, 0.8364], ["O", 0.2434, 0.2478, 0.6651], ["O", 0.9454, 0.4967, 0.5022], ["Y", 0.7711, 0.5938, 0.5259], ["O", 0.7049, 0.4169, 0.9332], ["O", 0.7204, 0.9859, 0.7137], ["O", 0.1725, 0.5467, 0.9518], ["O", 0.4725, 0.8788, 0.7705], ["Y", 0.6141, 0.5978, 0.7109], ["Y", 0.5332, 0.5243, 0.8156], ["O", 0.9843, 0.9238, 0.4929], ["O", 0.2214, 0.9466, 0.9363], ["O", 0.8218, 0.5862, 0.7171], ["O", 0.617, 0.1769, 0.4768], ["O", 0.599, 0.6321, 0.9676], ["O", 0.492, 0.1862, 0.9361], ["O", 0.6798, 0.7198, 0.7678], ["O", 0.2005, 0.8621, 0.6528], ["O", 0.3517, 0.6549, 0.8187], ["Y", 0.5414, 0.1864, 0.7991], ["O", 0.8588, 0.7412, 0.5735], ["O", 0.916, 0.475, 0.86], ["O", 0.9364, 0.8723, 0.6724], ["O", 0.2058, 0.4912, 0.6651], ["Y", 0.5029, 0.3144, 0.5097], ["Y", 0.2726, 0.0496, 0.6535], ["Y", 0.8464, 0.9199, 0.5434], ["Y", 0.1442, 0.8419, 0.5241], ["O", 0.6119, 0.6483, 0.5606], ["O", 0.8823, 0.1838, 0.7074], ["Y", 0.06, 0.4714, 0.6164], ["Y", 0.1049, 0.8772, 0.7176], ["Y", 0.0273, 0.3151, 0.5218], ["O", 0.3337, 0.7434, 0.503], ["O", 0.5068, 0.8448, 0.5915], ["O", 0.3009, 0.7018, 0.8961], ["O", 0.1678, 0.4884, 0.857], ["Y", 0.8154, 0.096, 0.7638], ["O", 0.4713, 0.8763, 0.8699], ["O", 0.9537, 0.6086, 0.6474], ["O", 0.6291, 0.6303, 0.47], ["O", 0.4254, 0.4838, 0.4949], ["O", 0.359, 0.3675, 0.9637], ["O", 0.8479, 0.2473, 0.5037], ["O", 0.7042, 0.9264, 0.892], ["Y", 0.0147, 0.7766, 0.6187], ["O", 0.7183, 0.4704, 0.7955], ["O", 0.1738, 0.0261, 0.8363], ["Y", 0.0196, 0.8729, 0.8145], ["Y", 0.345, 0.7213, 0.7553], ["O", 0.6707, 0.7689, 0.681], ["Y", 0.7663, 0.3565, 0.8535], ["O", 0.9497, 0.9617, 0.7593], ["Al", 0.2901, 0.5766, 0.8618], ["O", 0.5669, 0.3361, 0.8422], ["O", 0.6828, 0.1784, 0.6285], ["Y", 0.5918, 0.2446, 0.6859], ["O", 0.6693, 0.2304, 0.7503], ["Al", 0.7737, 0.0488, 0.8672], ["Y", 0.3338, 0.3774, 0.7147], ["O", 0.757, 0.1877, 0.89], ["Y", 0.8325, 0.052, 0.6526], ["O", 0.0838, 0.2701, 0.881], ["Y", 0.2753, 0.5669, 0.5384], ["O", 0.3426, 0.1168, 0.5899], ["O", 0.1244, 0.1698, 0.5589], ["O", 0.8578, 0.8788, 0.9746], ["O", 0.7246, 0.9456, 0.6029], ["O", 0.4598, 0.375, 0.6626], ["Y", 0.5427, 0.8988, 0.7055], ["O", 0.9779, 0.7291, 0.7587], ["O", 0.4906, 0.3088, 0.5754], ["Y", 0.4969, 0.6896, 0.9069], ["O", 0.7045, 0.4062, 0.6895], ["Y", 0.2925, 0.6776, 0.6483], ["Y", 0.7525, 0.2422, 0.9549], ["Y", 0.8203, 0.368, 0.7434], ["Al", 0.264, 0.1177, 0.5407], ["Y", 0.0402, 0.4411, 0.9135], ["O", 0.18, 0.4136, 0.5631], ["O", 0.2034, 0.8442, 0.7831], ["O", 0.9555, 0.406, 0.6801], ["Y", 0.3241, 0.3328, 0.6098], ["O", 0.3768, 0.1847, 0.8369], ["O", 0.0447, 0.0983, 0.643], ["O", 0.1875, 0.055, 0.7192], ["Y", 0.8803, 0.8239, 0.9025], ["Y", 0.2861, 0.859, 0.8487], ["O", 0.0867, 0.8169, 0.8788], ["O", 0.7354, 0.8037, 0.5022], ["Y", 0.6216, 0.8394, 0.8226]]}, "definitions": "The barrier for holes is the channel's valence edge less the insulator's, and that for electrons is the insulator's conduction edge less the channel's. By our own rule, the glass's valence edge passes over one filled level for every 20 anions, which in oxides usually puts it 0.2 to 0.7 eV under the highest, and with nitrogen can put it further. Its conduction edge passes over up to as many empty levels that are spread over fewer than ten atoms.", "run_times": ["r²SCAN and HSE06 on the channel's crystal in our DFT code (8 atoms): 46 s on 16 vCPUs (Intel Xeon).", "melt, quench and vibrations of the glass with PET-MAD, 6 runs (100 atoms): 1,407 to 1,757 s each on 4 vCPUs (AMD EPYC).", "r²SCAN relaxation of the glass in our DFT code, 6 runs (100 atoms): 154 to 314 s each on 16 vCPUs (AMD EPYC).", "levels of the glass in our DFT code, once with HSE06 and twice with dielectric-dependent PBE0, 6 runs (100 atoms): 286 to 358 s each on 16 vCPUs (AMD EPYC, Intel Xeon).", "melt and quench of the insulator on the channel with PET-MAD, 4 runs (225 atoms): 613 to 1,426 s each on 16 vCPUs (AMD EPYC, Intel Xeon).", "r²SCAN dynamics of the stack in our DFT code, 156 runs (225 atoms): 785 to 3,189 s each on 16 vCPUs (AMD EPYC, Intel Xeon).", "r²SCAN relaxation of the stack in our DFT code, 8 runs (225 atoms): 186 to 390 s each on 16 vCPUs (AMD EPYC, Intel Xeon)."]}